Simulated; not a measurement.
{"material": "A free film of brookite (Pbca) TiO2 with (010) faces, 3 layers of cations thick, at its crystal's own lattice, bare", "series": ["A free film of brookite (Pbca) TiO2 with (010) faces, at its crystal's own lattice, bare. What changes is the thickness."], "method": "Plane-wave PAW DFT in VASP 6.6.1, with static nuclei and a 600 eV cutoff, on a neutral periodic film of Ti12O24 with 14 Å of vacuum and a dipole correction. It was cut from the crystal's r²SCAN+rVV10 structure (indexed on a cell of 9.167, 5.441 and 5.123 Å at 90.0°, 90.0° and 90.0°), with a face of 5.123 × 9.167 Å at 90.0°. Energies are on a 2×1 k-mesh that is shifted off Γ. Levels are on a 2×2 one with Γ, which can miss a band's edge, and so are HSE06's energies, as differences from r²SCAN+rVV10's. One-shot HSE06 is HSE06's energy and levels on r²SCAN+rVV10's orbitals, without self-consistency. There is no vibrational energy, substrate or electrode. The learned potential PET-MAD, with an electrostatic term of ours, relaxed 1256 arrangements of a face on 3 cuts of the crystal, with the inside held, and then 23 whole films. With its steps, r²SCAN+rVV10 relaxed 1 structure. No larger cell was searched, and no other phase unless the film fell into it. Every atom was free, with no symmetry. The other functionals' values are single points on that structure and on its crystal's. By our own marks, a film keeps its phase if at most a twentieth of its middle layers' bonds break, as few are new, and as vectors they lie within 0.35 Å of the crystal's on average. A bond that moves by over 1.2 Å counts as broken.", "known_errors": ["r²SCAN+rVV10's bare surface energies, as means over Wulff shapes, against 17 measured on oxides, nearly all by calorimetry on powders: 28% off on average (our mark is 25%), and 7 are too large in size; the changes between them are 79% off (mark 50%), and 37 of 49 go the right way. This missed our marks. The measurements disagree too: monoclinic ZrO2 has 3.45 J/m² by its heat of solution (Radha et al., 2009), and 1.93 by that of adsorbing water (Drazin and Castro, 2015).", "r²SCAN+rVV10's shifts of the outer atoms, against 18 from diffraction on TiO2, Al2O3, MgO and ZnO: 64% off on average (our mark is 40%), and 12 are too large in size; 16 of 18 have the right sign. This missed our marks.", "The crystals' ionisation energies in HSE06, one-shot or self-consistent, against 9 from photoemission on oxides and GaN: 7% off on average (our mark is 10%), and 3 are too large in size; the changes between them are 71% off (mark 50%), and 24 of 27 go the right way. This missed our marks.", "A search with twice the effort, from another seed, found a lower form, by over 0.02 J/m², in 0 of 40 bare films that keep their phase. The largest gain was 0.00 J/m², or 0% of their mean surface energy.", "The records give the forms so found, but a film with no such start may have missed as much.", "In PBEsol, Quantum ESPRESSO's energies for each area differ from VASP's by 1.1% on average, in 82 of our bare films.", "On average over the 83 of our bare TiO2 films that had both, one-shot HSE06 differs from self-consistent HSE06 by 1.2% in the energy for each area, -0.04 eV (-0.4%) in the ionisation energy and +0.40 eV (+10.1%) in the gap.", "All these functionals put the anatase, brookite and α-PbO₂-type crystals under rutile, but calorimetry has the first two 27 and 7 meV per cation over it (Ranade et al., 2002), so comparisons of TiO2's phases are biased against rutile."], "thickness_at_the_crystal's_density_nm": 0.82, "r²SCAN+rVV10_phase": "Of the 48 bonds that its middle has as cut, it has broken 0, and it has made 0 new. As vectors they lie 0.21 Å from the crystal's. The coordination there is 5.4. So it keeps its phase.", "energies": {"about": "The film's energy over that of its crystal, for the area of its two faces, so it's their mean.", "surface_energy_J_per_m2": {"r²SCAN+rVV10": 1.243, "r²SCAN": 1.029, "PBEsol": 0.917, "LDA": 1.157, "one-shot HSE06": 0.876, "HSE06": 0.888, "spread_as_percent_of_the_main_value": 30}, "the_compound's_usual_phase": "rutile (P4₂/mnm)", "the_film's_energy_over_that_phase's_crystal_meV_per_cation": {"r²SCAN+rVV10": 591.7, "r²SCAN": 473.8, "PBEsol": 406.0, "LDA": 533.5, "one-shot HSE06": 385.3, "HSE06": 391.9}, "its_own_crystal's_part_of_that_meV_per_cation": {"r²SCAN+rVV10": -15.8, "r²SCAN": -28.7, "PBEsol": -41.9, "LDA": -31.7, "one-shot HSE06": -42.7, "HSE06": -41.7}}, "r²SCAN+rVV10_stress": {"about": "The film's stress beyond its crystal's, as the mean of its two faces. It's positive where a face would shrink, and x is along the cell's first axis.", "surface_stress_N_per_m": {"xx": 0.59, "yy": -2.17, "xy": 0.0}}, "levels_eV": {"the_top's_vacuum_over_the_bottom's": {"r²SCAN+rVV10": 0.0, "r²SCAN": 0.0, "PBEsol": 0.0, "LDA": 0.0, "HSE06": 0.0}, "about_the_edges": "Against the vacuum beside each face. The film's own edges are its last filled and first empty levels, wherever in the film they lie. The crystal's edges are those of the bulk, placed by the mean potential at the middle layers' cations, so they leave out surface states and confinement.", "the_film's_own_edges": {"r²SCAN+rVV10": {"top": {"ionisation_energy": 7.83, "electron_affinity": 4.31}, "bottom": {"ionisation_energy": 7.83, "electron_affinity": 4.31}, "gap": 3.53}, "one-shot HSE06": {"top": {"ionisation_energy": 8.54, "electron_affinity": 3.43}, "bottom": {"ionisation_energy": 8.54, "electron_affinity": 3.43}, "gap": 5.11}, "HSE06": {"top": {"ionisation_energy": 8.57, "electron_affinity": 3.84}, "bottom": {"ionisation_energy": 8.57, "electron_affinity": 3.84}, "gap": 4.73}}, "the_crystal's_edges": {"r²SCAN+rVV10": {"top": {"ionisation_energy": 7.33, "electron_affinity": 4.61}, "bottom": {"ionisation_energy": 7.33, "electron_affinity": 4.61}, "gap": 2.72}, "one-shot HSE06": {"top": {"ionisation_energy": 8.01, "electron_affinity": 3.78}, "bottom": {"ionisation_energy": 8.01, "electron_affinity": 3.78}, "gap": 4.23}, "HSE06": {"top": {"ionisation_energy": 8.03, "electron_affinity": 4.17}, "bottom": {"ionisation_energy": 8.03, "electron_affinity": 4.17}, "gap": 3.86}}}, "r²SCAN+rVV10_structure": {"about": "Coordinations are Hoppe's effective ones, with their weighted bond lengths. An anion's charge is Bader's, with its hydrogens'. A face's anions are those down to 1.2 Å under its outer layer of cations.", "space_group_within_0.05_A": "P2_1/c", "its_cut_leaves_two_like_faces": true, "the_crystal": {"coordination": 5.8, "bond_A": 1.943, "bader_charge_e": 2.35, "anions": ["16 O on 3 cations at 1.96 Å, -1.18 e"]}, "layers_of_cations_from_the_top": {"coordination": [4.4, 5.4, 4.4], "bond_A": [1.869, 1.924, 1.869], "bader_charge_e": [2.26, 2.32, 2.26]}, "spacings_between_them_A": [2.686, 2.686], "their_changes_from_the_crystal's_percent": [-1.3, -1.3], "each_face's_anions_and_any_foreign_ones_inside": {"top": ["4 O on 2 cations at 1.83 Å, -1.08 e", "4 O on 3 cations at 1.95 Å, -1.18 e"], "bottom": ["4 O on 2 cations at 1.83 Å, -1.08 e", "4 O on 3 cations at 1.95 Å, -1.18 e"]}, "cell_A": [[5.123, 0.0, 0.0], [0.0, 9.167, 0.0], [0.0, 0.0, 21.4]], "fractional_positions": {"O": "0.1111 0.4923 0.6719; 0.3887 0.9923 0.6719; 0.5782 0.2717 0.6627; 0.9216 0.7717 0.6627; 0.0748 0.2307 0.5985; 0.4249 0.7307 0.5985; 0.7020 0.0135 0.5856; 0.7978 0.5134 0.5856; 0.3104 0.5066 0.5384; 0.1894 0.0066 0.5384; 0.9295 0.7393 0.5340; 0.5701 0.2393 0.5340; 0.4296 0.7608 0.4660; 0.0702 0.2609 0.4660; 0.8103 0.9936 0.4616; 0.6894 0.4936 0.4615; 0.2019 0.4868 0.4144; 0.2976 0.9867 0.4144; 0.5748 0.2695 0.4015; 0.9249 0.7695 0.4015; 0.0781 0.2285 0.3373; 0.4216 0.7285 0.3373; 0.6110 0.0080 0.3281; 0.8886 0.5079 0.3281", "Ti": "0.8764 0.3682 0.6376; 0.6234 0.8681 0.6376; 0.4105 0.1420 0.6134; 0.0893 0.6420 0.6134; 0.8884 0.1300 0.5191; 0.6114 0.6300 0.5191; 0.3884 0.3702 0.4808; 0.1113 0.8702 0.4808; 0.9104 0.3583 0.3866; 0.5892 0.8582 0.3866; 0.3763 0.1321 0.3624; 0.1233 0.6321 0.3624"}}, "run_times": ["a crystal's r²SCAN+rVV10 relaxation in VASP, with steps from PET-MAD, 2 runs (12 to 24 atoms): 394 to 976 s each on 16 vCPUs (AMD EPYC, Intel Xeon).", "a search of the faces with the learned potential PET-MAD, 3 runs (36 atoms): 194 to 494 s each on 16 vCPUs (AMD EPYC, Intel Xeon).", "a film's r²SCAN+rVV10 relaxation in VASP, with steps from PET-MAD (36 atoms): 448 s on 16 vCPUs (AMD EPYC).", "relaxations with the learned potential PET-MAD (36 atoms): 41 s on 8 vCPUs (Intel Xeon).", "a film's single points in VASP, in r²SCAN+rVV10, r²SCAN, PBEsol and the LDA, with Bader's charges by critic2 (36 atoms): 575 s on 16 vCPUs (AMD EPYC).", "a film's one-shot HSE06 single point in VASP, after one in r²SCAN+rVV10 (36 atoms): 421 s on 16 vCPUs (Intel Xeon).", "a film's HSE06 single point in VASP, after one in r²SCAN+rVV10 (36 atoms): 3,487 s on 32 vCPUs (AMD EPYC).", "a crystal's single points in VASP, in r²SCAN+rVV10, r²SCAN, PBEsol and the LDA, with Bader's charges by critic2, 2 runs (6 to 24 atoms): 170 to 561 s each on 8 vCPUs (AMD EPYC).", "a crystal's one-shot HSE06 single point in VASP, after one in r²SCAN+rVV10, 2 runs (24 atoms): 275 to 318 s each on 16 vCPUs (AMD EPYC).", "a crystal's HSE06 single point in VASP, after one in r²SCAN+rVV10, 3 runs (6 to 24 atoms): 2,179 to 6,388 s each on 32 vCPUs (AMD EPYC).", "a crystal's single points in VASP, in r²SCAN+rVV10, r²SCAN, PBEsol and the LDA, with Bader's charges by critic2 (24 atoms): 640 s on 16 vCPUs (AMD EPYC).", "a crystal's r²SCAN+rVV10 relaxation in VASP, with steps from PET-MAD, 2 runs (6 atoms): 218 to 370 s each on 8 vCPUs (AMD EPYC, Intel Xeon).", "a crystal's one-shot HSE06 single point in VASP, after one in r²SCAN+rVV10 (6 atoms): 351 s on 8 vCPUs (AMD EPYC)."]}